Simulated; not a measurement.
{"formula": "CdZnO2", "space_group": "Pna2_1", "property": "point defect", "of": {"defect": "In on Cd's site"}, "method": {"name": "HSE06 supercell at one k-point, with the atoms held where r²SCAN left them after a search in PBEsol, and corrected for its size", "program": "VASP 6.6.1, with our DFT code for the band gap and the permittivities, and pydefect 0.10.1 for the correction"}, "notes": ["Only the nearest neighbours are listed, so longer bonds may be left out.", "A shallow level's depth isn't the hybrid's own, since the model takes its mass and permittivity from the study in r²SCAN.", "The remaining notes are on the crystal's structure and ground state.", "The gap of an oxide of Zn, Cd, In or tetravalent Sn in r²SCAN is often half the real one."], "caution": "Some of these results are doubtful; see the notes after them.", "values": {"host_band_gap_eV": 1.6, "stable_charges": [1, 0], "transition_levels": [{"charges": "+1/0", "above_valence_band_eV": 1.58, "below_conduction_band_eV": 0.02, "kind": "shallow donor"}]}, "structure": {"cell": {"a": 5.896, "b": 6.891, "c": 5.452}, "sites": [["Cd", "4a", 0.0898, 0.1229, 0], ["Zn", "4a", 0.0765, 0.6266, 0.0028], ["O", "4a", 0.0614, 0.6076, 0.3634], ["O", "4a", 0.1004, 0.1423, 0.4069]], "relaxed_in": "r²SCAN", "starting_structure": "a calculated one from the Alexandria database"}, "ground_state": {"method": "r²SCAN", "program": "our DFT code", "energy_above_hull_meV_per_atom": 41, "magnetic_order": "none"}, "notes_on_the_results": {"notes": ["Charges from +1 to −1 were calculated, in a supercell of 64 atoms whose images lie 10.6 Å apart. There, at one mean-value k-point, away from Γ, VASP relaxed ten defect structures with PBEsol, and then, with r²SCAN, the best at each charge that the defect held. A relaxation stops, often at its first step in the second functional, once it is predicted to gain under 4 meV more in the first or 8 meV in the second, and that gain is counted. One that runs out of steps may have up to 50 meV left. The size correction (after Kumagai and Oba) uses a static permittivity of 10.1 to 11.1 by axis, from our DFT code's perturbation theory with r²SCAN. That functional gives this crystal a direct gap of only 0.48 eV, so the permittivity is a rough one, from a coarse k-mesh that avoids the points of high symmetry.", "VASP then ran HSE06 on two of the defect's structures and on the perfect cell, with the atoms held. Those are the states that were stable in r²SCAN or might become so, and the hybrid hasn't tested any other charge. The valence-band top is the perfect cell's highest level, moved by r²SCAN's step from its k-point to the true top, and the gap of 1.6 eV is HSE06's by our DFT code.", "As the Fermi level rises through the gap, the defect's charge goes from +1 to 0. (+1/0) is shallow: no deeper state of its electron was found, and a hydrogen-like model with a calculated band mass of 0.13 free-electron masses binds it by roughly 0.017 eV. No negative state was found to be stable in the gap.", "Counting from the valence-band top, the study from r²SCAN's energies, in the same gap, has (+1/0) shallow, about 0.017 eV from the conduction-band bottom by a hydrogen-like model.", "At a charge of +1, it has 4 O at 2.08 to 2.10 Å, where Cd had 4 O at 2.19 to 2.22 Å.", "In HSE06 some of the charge is in a band at a charge of 0, so that state is left out.", "At a charge of −1 the extra electrons spread widely from each of the search's usual starting structures that settled in PBEsol, whose conduction band lies too low. So four distorted starting structures were relaxed again at a k-point where that band lies 0.91 eV higher. None gave a settled structure with those electrons localised in the gap. A DX centre isn't ruled out.", "These further numbers aren't settled. A state at a charge of 0 isn't counted, since some of the charge is in a band. If it is counted, then by HSE06's own states, at +1 and 0, (+1/0) lies 0.60 eV inside the conduction band. The energy of so spread an electron depends on the cell. At its one k-point, the perfect crystal's lowest empty level lies 0.95 eV above the conduction-band bottom, and the electron gains up to 0.15 eV by exchange with itself.", "The remaining notes are on the crystal's structure and ground state.", "Learned potentials relaxed some other structures of this formula and put them higher, and DFT didn't calculate them, so one may still be lower."], "on_the_method": {"known_error": "Twenty donors' levels were 0.13 eV from measured ones on average, but the eight deeper than 0.1 eV were 0.3 off and the worst 1.2."}}, "run_times": {"this_property": ["Our DFT code, r²SCAN single point (16 atoms, 48 k-points): 11 s on 4 vCPUs (AMD EPYC).", "Our DFT code, HSE06 single point (16 atoms, 90 k-points): 1.8 min on 16 vCPUs (AMD EPYC).", "Our DFT code, r²SCAN single point with band energies (16 atoms, 108 k-points, bands at 4 k-points): 20 s on 4 vCPUs (AMD EPYC).", "Our DFT code, r²SCAN DFPT permittivity and Born charges with their ground state (16 atoms, 32 k-points): 2.6 min on 16 vCPUs (AMD EPYC).", "Our DFT code, r²SCAN DFPT Γ-point phonons with their ground state (16 atoms, 32 k-points): 14 min on 16 vCPUs (AMD EPYC).", "pydefect, finite-size charge corrections, 10 runs: 2 s each on 4 vCPUs, summing to 20 s.", "Its runs, timed or not, include those on the perfect crystal, and the semilocal search for the defect's structures."]}}